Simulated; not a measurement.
{"formula": "AgMnInTe3", "space_group": "Cm", "property": "surface energy and band edges", "of": {"face": "(1 1 0)", "terminations": ["half a plane of Ag, with Te at 0.73 Å and Mn at 1.44 Å beneath it as cut", "half a plane of Ag, with Te at 0.71 Å and In at 1.43 Å beneath it as cut"]}, "method": {"name": "r²SCAN+rVV10 on a slab", "program": "dft"}, "notes": ["The cut leaves half of one plane on each side, and a face that ends in a whole plane can have very different values.", "The cut breaks 4.4 Ag–Te (2.76 to 2.79 Å), 2.2 In–Te (2.84 Å) and 2.2 Mn–Te (2.71 Å) bonds per nm², for the two new faces together.", "The slab's two sides differ, so its energy and stress are their means, and any pair of numbers is in the order of the terminations.", "The slab is bare and stoichiometric. A learned potential (PET-OMat) chose its cut.", "The values leave out spin–orbit coupling.", "The remaining notes are on the crystal's structure and ground state.", "Without a U, the gap in r²SCAN+rVV10 of a compound with moments on an open d shell can be several times too narrow.", "r²SCAN+rVV10 can choose the wrong magnetic order, or give one to a crystal that really has none."], "caution": "Some of these results are doubtful; see the notes after them.", "values": {"mean_surface_energy_J_per_m2": null, "ionisation_energy_eV": null, "electron_affinity_eV": null}, "structure": {"cell": {"a": 14.939, "b": 4.511, "c": 6.404, "beta": 115.21}, "sites": [["Ag", "2a", 0, 0, 0], ["Mn", "2a", 0.3362, 0, 0.3369], ["In", "2a", 0.6657, 0, 0.6827], ["Te", "2a", 0.17, 0, 0.4168], ["Te", "2a", 0.4946, 0, 0.7472], ["Te", "2a", 0.8357, 0, 0.1008]], "relaxed_in": "r²SCAN+rVV10", "starting_structure": "a calculated one, made by putting other elements into a structure from the Materials Project or the Crystallography Open Database and relaxing it with the learned potential PET-OMat", "slab": {"atoms": 72, "thickness_A": 25.7, "surface_cell": {"a": 6.4, "b": 14.24, "gamma": 89.8}}}, "ground_state": {"method": "r²SCAN+rVV10", "program": "dft", "energy_above_hull_meV_per_atom": 21, "magnetic_order": "antiferromagnetic"}, "notes_on_the_results": {"notes": ["As cut, the slab has an electric field inside, from a polar cut or from charge that passes between its sides, and it wasn't relaxed. Another termination of this face needn't have one. Such a field tilts a slab's levels, and makes its energy depend on its thickness. So its figures are unreliable, and none is given as a value."], "on_the_method": {"known_error": "None applies, since it gives no value."}}, "run_times": {"this_property": ["The learned potential PET-OMat, first guess at the structure, which DFT may not use (12 atoms): 10 s on 4 vCPUs (AMD EPYC).", "The learned potential PET-OMat, screening and relaxations of candidate slabs, 5 runs (at most 96 atoms): from 45 s (1 face) to 6.8 min (15 faces) on 16 vCPUs, summing to 12 min.", "r²SCAN+rVV10 relaxation in a fixed cell, 2 runs (4 k-points, spin-polarised, cell with vacuum): 2.3 min (60 atoms, 6 steps) and 8.9 min (96 atoms, 7 steps) on 16 vCPUs (AMD EPYC).", "r²SCAN+rVV10 single point, 30 runs (spin-polarised): from 15 s (12 atoms, 80 k-points) to 13 min (72 atoms, 36 k-points, cell with vacuum) on 16 vCPUs, summing to 87 min.", "r²SCAN+rVV10 single point with band energies, 3 runs (spin-polarised): from 10 s (12 atoms, 24 k-points, bands at 1 k-point) to 12 min (96 atoms, 10 k-points, bands at 11 k-points, cell with vacuum) on 16 vCPUs (AMD EPYC), summing to 13 min.", "HSE06 single point with band energies (12 atoms, 24 k-points, bands at 3 k-points, spin-polarised): 64 s on 16 vCPUs (AMD EPYC).", "PBEsol+U single point (12 atoms, 8 k-points, spin-polarised): 11 s on 4 vCPUs (AMD EPYC).", "HSE06 single point (12 atoms, 24 k-points, spin-polarised): 8.5 min on 16 vCPUs (AMD EPYC).", "HSE06 single point (60 atoms, 3 k-points, spin-polarised, cell with vacuum): 8.8 min on 16 vCPUs (AMD EPYC).", "Together these used 37 vCPU-hours.", "These runs were for 9 cuts of its faces together."]}}